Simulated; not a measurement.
{"formula": "FeGaAl", "space_group": "I4mm", "property": "plasma frequency and Fermi velocity", "method": {"name": "r²SCAN", "program": "The DFT code and BoltzTraP2 26.3.1", "known_error": "In our tests on 28 metals, its plasma frequencies missed the measured ones by 13% in the median and were mostly too high, most of all in the magnets Fe and FeSn, at 1.7 and 2.6 times the measured."}, "notes": ["BoltzTraP2 interpolated the bands from 1128 irreducible k-points. The sums over the Fermi surface are at 300 K, without spin–orbit coupling, averaged over magnetic domains. The plasma frequency is Drude's, unscreened. All electrons are taken to have one mean free path λ, which isn't calculated. Correlations that make electrons heavier are left out.", "These are the figures of the magnetic order that is given, and can change much with that order.", "The remaining notes are on the crystal's structure and ground state.", "r²SCAN puts the magnetic metals Cr, Fe and Co too low in energy beside many of their compounds, so one that has been made can seem unstable, most of all where that element is among its competing phases.", "r²SCAN can give a metal moments that are too large, or that the real one lacks, and can choose the wrong order."], "caution": "Some of these results are doubtful; see the notes after them.", "structure": {"cell": {"a": 3.069, "c": 8.237}, "sites": [["Fe", "2a", 0, 0, 0], ["Ga", "2a", 0, 0, 0.3421], ["Al", "2a", 0, 0, 0.6576]], "relaxed_in": "r²SCAN", "starting_structure": "a calculated one from the Alexandria database"}, "values": {"plasma_frequency_eV": 0.97, "rms_fermi_velocity_1e5_m_per_s": 4.01, "resistivity_times_mean_free_path_1e-16_ohm_m2": 232, "lowest_plasma_frequency_eV": 0.81, "highest_plasma_frequency_eV": 1.04, "resistivity_times_mean_free_path_along_best_axis_1e-16_ohm_m2": 217, "resistivity_times_mean_free_path_along_worst_axis_1e-16_ohm_m2": 268}, "ground_state": {"method": "r²SCAN", "program": "dft", "energy_above_hull_meV_per_atom": 68, "magnetic_order": "antiferromagnetic"}, "notes_on_the_results": {"notes": ["The plasma frequency is 1.04 eV in the ab plane and 0.81 along c, with a root mean square of 0.97. On their own k-mesh, these sums have 0.029 states per eV and atom at the Fermi level.", "The resistivity times λ is 217 × 10⁻¹⁶ Ω m² in the ab plane and 268 along c, with a harmonic mean of 232.", "In this method it has few carriers, whose number rests on a slight overlap of the bands, so these figures are only rough.", "The remaining notes are on the crystal's structure and ground state.", "In its magnetic order, a distortion strains the crystal by up to 0.3%, which is averaged out in the structure that is given."]}, "run_times": {"this_property": ["r²SCAN single point with band energies, 5 runs (6 atoms, 1,152 k-points, spin-polarised): from 11 s (bands at 170 k-points) to 24 s (bands at 1,128 k-points) on 16 vCPUs (AMD EPYC), summing to 81 s.", "BoltzTraP2, band interpolation and Boltzmann transport, 3 runs (6 atoms, 6 bands): from 5 s (170 irreducible k-points) to 9 s (1,128 irreducible k-points) on 4 vCPUs (AMD EPYC), summing to 19 s.", "Together these used 23 vCPU-minutes."]}}